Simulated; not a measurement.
{"material": "HfO2 with Al on 12.5% of the cation sites, Ti on 6.25% of the cation sites and compensating vacancies on 3.12% of the O sites, stress-free", "series": ["Fluorite oxides with 4 Al on cation sites, 2 Ti on cation sites and 2 anion vacancies, in a cell of 32 formula units, stress-free: the host changes", "HfO2 with 4 Al on cation sites, 2 X on cation sites and 2 anion vacancies, in a cell of 32 formula units, stress-free: the element X changes", "HfO2 with 2n Al on cation sites, n Ti on cation sites and n anion vacancies, in a cell of 32 formula units, stress-free: the number n changes", "HfO2 with 4 X on cation sites, 2 Ti on cation sites and 2 anion vacancies, in a cell of 32 formula units, stress-free: the element X changes"], "method": "Plane-wave PAW DFT in our DFT code, with static nuclei, in a neutral periodic cell of 32 formula units, Hf26Al4Ti2O62. Structures were searched with the learned potential PET-MAD, which also proposed the steps, and relaxed on r²SCAN+rVV10's forces at the k-point (¼, ¼, ¼). Values in r²SCAN, PBEsol and LDA are each relaxed again in that functional, on its own lattice, and HSE06's are single points on the r²SCAN+rVV10 structures. Energies, gaps and charges are taken on four k-points that include Γ, after a search for lower electronic states, which also tries spin in the main method, and in the others if the gap is narrow. A gap is between the last filled and the first empty level there, a defect's included. The smooth cutoff is centred at 570 eV, or 510 eV in HSE06. The cell's edges are free and its angles held, but for the monoclinic phase's own. The polar phase's long axis is a, its polar and spacer layers alternate along b, and its polar axis is c. Space groups are those of the pure oxides. Each phase was tested for a plateau by relaxing its atoms further, towards 0.001 eV/Å, and then its cell if they moved, and any fall of over 0.5 meV per formula unit was kept. The cations are in one fixed quasi-random arrangement. Coordinations are Hoppe's effective ones, with their weighted bond lengths. PET-MAD tried each compensating vacancy or guest anion on each site in turn, separately in each stress-free phase. With several such vacancies that reaches only a few of their arrangements, so a phase's lowest one may lie several to tens of meV per formula unit under the one that is given. The search for the tetragonal phase leans against forms in which Hf and Zr lose their eighth bond, and of two searches for a sevenfold phase, one that keeps it whole is preferred to one that half collapses. Two cells' levels are lined up by the mean electrostatic potential at their O atoms. There is no vibrational, surface or interface energy.", "known_errors": ["The checks against measurements give mean differences, for r²SCAN+rVV10 unless another method is named. Our marks were set beforehand. A value's is in brackets, and changes between compositions or stresses have to be within 50% of their size, with 80% going the right way.", "The polar phase's lattice constants, against measured ones of HfO2 with Ce, Y or Zr and of ZrO2: 0.6% off on 16 values (mark 1%). This met our marks.", "The HSE06 gap, against a film of Hf0.5Zr0.5O2: 6% too high on 1 value (mark 10%). This met our marks.", "The tetragonal phase's energy over the monoclinic's at 0 K, against the heats of that change in hot HfO2 and ZrO2: 28% too high on 2 values (mark 30%); the change is 98% off. This missed our marks.", "Whether the dopants with which one lab found a high remanent polarisation (Y, La, Sr, Ba, Nd, Sm and Er) favour polar over monoclinic HfO2, at 6.25%, more than those with a low one (Al, Ga, In, Mg, Co and Ni): 42 of 42 pairs go the right way. This met our marks. The order within either group wasn't tested.", "Which way HfO2's phases move with more Y, Sr, Ba, Mg or Ce, against experiment: 5 of 6 go the right way. This met our marks. The wrong one is Mg's.", "Other dopants weren't checked, nor the effects of vacancies or strain.", "VASP's r²SCAN+rVV10 differs by 6% on 23 energies (of 36 meV per formula unit on average).", "In undoped crystals, on 33 energies (of 47 meV per formula unit on average), the differences from the RPA are 6% for r²SCAN+rVV10, 33% for r²SCAN, 13% for PBEsol, 35% for LDA and 50% for HSE06.", "A doped cell's stress-free phases are searched twice, the second time harder. So a lower form may remain.", "Another quasi-random arrangement of the dopants changed 84 energies between phases by 24% on average, and 28 meV per formula unit at most."], "doubts": ["Some of these results are doubtful; see the notes after them."], "energy_over_the_polar_phase_meV_per_formula_unit": {"monoclinic (P2₁/c)": {"r²SCAN+rVV10": -60.2, "r²SCAN": -72.1, "PBEsol": -72.6, "LDA": -64.4, "HSE06": -79.8, "methods_agree_on_the_sign": "yes"}, "antipolar orthorhombic (Pbca)": {"r²SCAN+rVV10": 10.4, "r²SCAN": 20.3, "PBEsol": 9.4, "HSE06": 26.5, "methods_agree_on_the_sign": "yes"}, "tetragonal (P4₂/nmc)": {"r²SCAN+rVV10": -46.0, "r²SCAN": -46.2, "PBEsol": -42.3, "LDA": -47.0, "HSE06": -50.0, "methods_agree_on_the_sign": "yes"}, "non-polar orthorhombic (Pbcn)": {"r²SCAN+rVV10": 14.4, "r²SCAN": -17.2, "PBEsol": 12.5, "HSE06": -34.1, "methods_agree_on_the_sign": "no among these, but there is no value in LDA"}}, "lowest_of_these": {"r²SCAN+rVV10": "monoclinic", "r²SCAN": "monoclinic", "PBEsol": "monoclinic", "LDA": "monoclinic", "HSE06": "monoclinic"}, "r²SCAN+rVV10_over_the_polar_phase_in_two_other_quasi_random_arrangements_searched_once_meV_per_formula_unit": [{"monoclinic": -41.5, "antipolar": -1.8, "tetragonal": -11.3, "Pbcn": 20.8}, {"monoclinic": -48.7, "antipolar": -1.8, "tetragonal": -41.9, "Pbcn": 41.0}], "changes": {"from": "HfO2, stress-free", "the monoclinic (P2₁/c) phase's energy over the polar phase's, in meV per formula unit": {"r²SCAN+rVV10": -16.0, "r²SCAN": -10.4, "PBEsol": -11.8, "HSE06": -10.5, "methods_agree_on_the_sign": "yes"}, "the antipolar orthorhombic (Pbca) phase's energy over the polar phase's, in meV per formula unit": {"r²SCAN+rVV10": 30.2, "r²SCAN": 36.3, "PBEsol": 26.1, "HSE06": 39.9, "methods_agree_on_the_sign": "yes"}, "the tetragonal (P4₂/nmc) phase's energy over the polar phase's, in meV per formula unit": {"r²SCAN+rVV10": -127.3, "r²SCAN": -128.9, "PBEsol": -117.6, "LDA": -115.3, "HSE06": -127.2, "methods_agree_on_the_sign": "yes"}, "the non-polar orthorhombic (Pbcn) phase's energy over the polar phase's, in meV per formula unit": {"r²SCAN+rVV10": -51.5, "r²SCAN": -37.6, "PBEsol": -50.1, "HSE06": -30.0, "methods_agree_on_the_sign": "yes among these, but there is no value in LDA"}, "the polar phase's gap, in eV": {"r²SCAN+rVV10": -1.76, "r²SCAN": -1.71, "PBEsol": -1.55, "LDA": -1.62, "HSE06": -1.65, "methods_agree_on_the_sign": "yes"}, "the polar phase's last filled and first empty levels, in eV": {"HSE06": [0.13, -1.53]}}, "phases": {"polar orthorhombic (Pca2₁)": {"search": "PET-MAD relaxed 347 starts, of which 173 kept this phase, and r²SCAN+rVV10 refined 11.", "r²SCAN+rVV10": {"a_b_c_A": [5.214, 4.954, 5.022], "volume_per_cation_site_A3": 32.43, "by_element": {"Al": {"coordination": 5.0, "bond_A": 1.888, "bader_charge_e": 2.59}, "Hf": {"coordination": 6.3, "bond_A": 2.111, "bader_charge_e": 2.72}, "Ti": {"coordination": 4.9, "bond_A": 1.942, "bader_charge_e": 2.34}, "O": {"coordination": 3.1, "bond_A": 2.064, "bader_charge_e": -1.39}}, "mean_anion_shifts_from_fluorite_A": {"tetragonal_along_a": 0.361, "polar_along_c": 0.205, "antipolar_along_c": 0.253}, "rms_shift_from_the_pure_phase_A": 0.28}, "r²SCAN": {"a_b_c_A": [5.245, 4.962, 5.04]}, "PBEsol": {"a_b_c_A": [5.208, 4.958, 5.02]}, "LDA": {"a_b_c_A": [5.142, 4.92, 4.97]}, "gap_eV": {"r²SCAN+rVV10": 3.22, "r²SCAN": 3.27, "PBEsol": 2.83, "LDA": 2.75, "HSE06": 4.49}, "lowest_sites_found": [{"what": "anion vacancy", "bonded_sites": ["Al", "Al", "Hf"], "nearest_dopant_A": 2.1, "nearest_vacancy_A": 3.1}, {"what": "anion vacancy", "bonded_sites": ["Al", "Al", "Hf", "Hf"], "nearest_dopant_A": 2.2, "nearest_vacancy_A": 3.1}]}, "monoclinic (P2₁/c)": {"search": "PET-MAD relaxed 171 starts, of which 168 kept this phase, and r²SCAN+rVV10 refined 8.", "r²SCAN+rVV10": {"a_b_c_A": [5.251, 5.055, 5.083], "angles_deg": [90.0, 90.0, 99.0], "volume_per_cation_site_A3": 33.31, "by_element": {"Al": {"coordination": 5.0, "bond_A": 1.893, "bader_charge_e": 2.59}, "Hf": {"coordination": 6.4, "bond_A": 2.11, "bader_charge_e": 2.71}, "Ti": {"coordination": 5.5, "bond_A": 1.964, "bader_charge_e": 2.35}, "O": {"coordination": 3.2, "bond_A": 2.07, "bader_charge_e": -1.38}}}, "r²SCAN": {"a_b_c_A": [5.267, 5.069, 5.092], "angles_deg": [90.0, 90.0, 99.1]}, "PBEsol": {"a_b_c_A": [5.248, 5.055, 5.089], "angles_deg": [90.0, 90.0, 99.2]}, "LDA": {"a_b_c_A": [5.198, 5.01, 5.049], "angles_deg": [90.0, 90.0, 99.2]}, "gap_eV": {"r²SCAN+rVV10": 3.3, "r²SCAN": 3.3, "PBEsol": 2.92, "LDA": 2.93, "HSE06": 4.6}, "last_filled_and_first_empty_levels'_shifts_from_the_polar_phase_eV": {"HSE06": [-0.05, 0.06]}, "lowest_sites_found": [{"what": "anion vacancy", "bonded_sites": ["Al", "Hf", "Hf"], "nearest_dopant_A": 2.1, "nearest_vacancy_A": 5.5}, {"what": "anion vacancy", "bonded_sites": ["Al", "Hf", "Hf"], "nearest_dopant_A": 2.0, "nearest_vacancy_A": 5.5}]}, "antipolar orthorhombic (Pbca)": {"search": "PET-MAD relaxed 187 starts, of which 170 kept this phase, and r²SCAN+rVV10 refined 18.", "r²SCAN+rVV10": {"a_b_c_A": [5.15, 4.942, 5.003], "volume_per_cation_site_A3": 31.83, "by_element": {"Al": {"coordination": 5.0, "bond_A": 1.915, "bader_charge_e": 2.59}, "Hf": {"coordination": 6.7, "bond_A": 2.121, "bader_charge_e": 2.72}, "Ti": {"coordination": 6.1, "bond_A": 2.026, "bader_charge_e": 2.35}, "O": {"coordination": 3.3, "bond_A": 2.084, "bader_charge_e": -1.38}}}, "r²SCAN": {"a_b_c_A": [5.16, 4.957, 5.02]}, "PBEsol": {"a_b_c_A": [5.15, 4.943, 5.002]}, "LDA": {"a_b_c_A": [5.108, 4.9, 4.956]}, "gap_eV": {"r²SCAN+rVV10": 3.14, "r²SCAN": 3.13, "PBEsol": 2.78, "LDA": 2.8, "HSE06": 4.39}, "last_filled_and_first_empty_levels'_shifts_from_the_polar_phase_eV": {"HSE06": [-0.02, -0.11]}, "lowest_sites_found": [{"what": "anion vacancy", "bonded_sites": ["Al", "Al", "Hf"], "nearest_dopant_A": 2.1, "nearest_vacancy_A": 3.1}, {"what": "anion vacancy", "bonded_sites": ["Al", "Al", "Hf", "Hf"], "nearest_dopant_A": 2.1, "nearest_vacancy_A": 3.1}]}, "tetragonal (P4₂/nmc)": {"search": "PET-MAD relaxed 171 starts, of which 166 kept this phase, and r²SCAN+rVV10 refined 18.", "r²SCAN+rVV10": {"a_b_c_A": [5.154, 5.014, 5.02], "volume_per_cation_site_A3": 32.43, "by_element": {"Al": {"coordination": 4.6, "bond_A": 1.828, "bader_charge_e": 2.58}, "Hf": {"coordination": 6.5, "bond_A": 2.123, "bader_charge_e": 2.73}, "Ti": {"coordination": 4.8, "bond_A": 1.927, "bader_charge_e": 2.34}, "O": {"coordination": 3.0, "bond_A": 2.058, "bader_charge_e": -1.39}}, "rms_shift_from_the_pure_phase_A": 0.39, "share_of_Hf_and_Zr_with_eight_bonds_of_those_that_vacancies_allow": 0.41}, "r²SCAN": {"a_b_c_A": [5.18, 5.026, 5.032]}, "PBEsol": {"a_b_c_A": [5.148, 5.014, 5.022]}, "LDA": {"a_b_c_A": [5.082, 4.97, 4.981]}, "gap_eV": {"r²SCAN+rVV10": 3.43, "r²SCAN": 3.44, "PBEsol": 3.03, "LDA": 3.05, "HSE06": 4.72}, "last_filled_and_first_empty_levels'_shifts_from_the_polar_phase_eV": {"HSE06": [-0.14, 0.09]}, "lowest_sites_found": [{"what": "anion vacancy", "bonded_sites": ["Al", "Hf", "Hf", "Hf"], "nearest_dopant_A": 2.0, "nearest_vacancy_A": 6.4}, {"what": "anion vacancy", "bonded_sites": ["Al", "Al", "Hf", "Hf"], "nearest_dopant_A": 2.0, "nearest_vacancy_A": 6.4}]}, "non-polar orthorhombic (Pbcn)": {"search": "PET-MAD relaxed 203 starts, of which 192 kept this phase, and r²SCAN+rVV10 refined 15.", "r²SCAN+rVV10": {"a_b_c_A": [5.584, 4.86, 5.128], "volume_per_cation_site_A3": 34.79, "by_element": {"Al": {"coordination": 5.1, "bond_A": 1.888, "bader_charge_e": 2.59}, "Hf": {"coordination": 5.7, "bond_A": 2.074, "bader_charge_e": 2.73}, "Ti": {"coordination": 5.0, "bond_A": 1.92, "bader_charge_e": 2.34}, "O": {"coordination": 2.8, "bond_A": 2.034, "bader_charge_e": -1.39}}}, "r²SCAN": {"a_b_c_A": [5.65, 4.845, 5.156]}, "PBEsol": {"a_b_c_A": [5.599, 4.859, 5.13]}, "gap_eV": {"r²SCAN+rVV10": 3.58, "r²SCAN": 3.57, "PBEsol": 3.23, "HSE06": 4.84}, "last_filled_and_first_empty_levels'_shifts_from_the_polar_phase_eV": {"HSE06": [-0.28, 0.07]}, "lowest_sites_found": [{"what": "anion vacancy", "bonded_sites": ["Al", "Al", "Hf"], "nearest_dopant_A": 2.0, "nearest_vacancy_A": 5.3}, {"what": "anion vacancy", "bonded_sites": ["Al", "Hf", "Ti"], "nearest_dopant_A": 2.0, "nearest_vacancy_A": 5.3}]}}, "r²SCAN+rVV10_structure_of_the_polar_phase": {"cell_A": [[10.428, 0.0, 0.0], [0.0, 9.908, 0.0], [0.0, 0.0, 10.044]], "fractional_positions": {"Al": "0.0355 0.9967 0.0069; 0.4979 0.5073 0.5272; 0.4565 0.7585 0.7543; 0.7647 0.5078 0.2133", "Hf": "0.0212 0.0012 0.4879; 0.9890 0.2306 0.2286; 0.9808 0.2292 0.7399; 0.0167 0.5002 0.9960; 0.9979 0.4962 0.4959; 0.9915 0.7429 0.2465; 0.9801 0.7497 0.7512; 0.2455 0.0126 0.2473; 0.2286 0.0106 0.7611; 0.2751 0.2676 0.0264; 0.2651 0.2442 0.5023; 0.2280 0.5131 0.7442; 0.2683 0.7442 0.0031; 0.2618 0.7387 0.5011; 0.5023 0.0123 0.0090; 0.5083 0.0050 0.5028; 0.4814 0.2515 0.7508; 0.5188 0.5365 0.9708; 0.4906 0.7294 0.2616; 0.7283 0.0034 0.2410; 0.7167 0.9957 0.7503; 0.7638 0.2347 0.9933; 0.7724 0.2181 0.4902; 0.7543 0.4865 0.7634; 0.7738 0.7561 0.0008; 0.7621 0.7377 0.4923", "Ti": "0.2256 0.5063 0.2619; 0.4975 0.2756 0.2789", "O": "0.1471 0.1346 0.1140; 0.1172 0.1451 0.3677; 0.1358 0.1413 0.6199; 0.0785 0.1180 0.8697; 0.0969 0.3881 0.1547; 0.1764 0.4046 0.4155; 0.0692 0.4003 0.6604; 0.1759 0.3986 0.9096; 0.1501 0.6338 0.1336; 0.0996 0.6299 0.3761; 0.1244 0.6435 0.6234; 0.1092 0.6424 0.8783; 0.0734 0.9068 0.1700; 0.1786 0.8999 0.4136; 0.0654 0.9079 0.6674; 0.1789 0.9063 0.9315; 0.3984 0.1298 0.1423; 0.3662 0.1131 0.3859; 0.3847 0.1075 0.6365; 0.3454 0.1270 0.8881; 0.3435 0.3708 0.1954; 0.4449 0.3553 0.4423; 0.3214 0.3512 0.6718; 0.4313 0.3622 0.9260; 0.4076 0.6210 0.1113; 0.3447 0.6109 0.3572; 0.3903 0.6130 0.6175; 0.3601 0.6201 0.8624; 0.3317 0.8513 0.1688; 0.4231 0.8439 0.4201; 0.3100 0.8412 0.6774; 0.4277 0.8527 0.9121; 0.6445 0.1412 0.1207; 0.6151 0.1477 0.3735; 0.6314 0.1397 0.6241; 0.5927 0.1404 0.8758; 0.6190 0.3970 0.2512; 0.5809 0.4230 0.6641; 0.6730 0.4075 0.9296; 0.6535 0.6232 0.1213; 0.5954 0.6287 0.4376; 0.6078 0.6494 0.8277; 0.5709 0.8946 0.1725; 0.6750 0.9051 0.4189; 0.5586 0.8837 0.6673; 0.6758 0.9133 0.9320; 0.9007 0.1042 0.0923; 0.8713 0.0936 0.3536; 0.8819 0.0964 0.6037; 0.8315 0.1321 0.8397; 0.8446 0.3585 0.1434; 0.9166 0.3369 0.3996; 0.8222 0.3442 0.6387; 0.9121 0.3686 0.8819; 0.9009 0.6107 0.1197; 0.8391 0.5928 0.3587; 0.8697 0.6035 0.6204; 0.8609 0.6201 0.8752; 0.8229 0.8407 0.1783; 0.9277 0.8302 0.4262; 0.8097 0.8352 0.6732; 0.9327 0.8626 0.9248"}}, "notes_on_the_results": {"doubts": ["The cell that is listed as the polar phase is strongly distorted, and lies 25% of the way to the tetragonal phase. The other energies count from it.", "The cell that is listed as tetragonal is so only on average. It has distorted with the cell's own period, and only 41% of the Hf and Zr that could have eight bonds keep them. An undistorted tetragonal phase would lie higher.", "In LDA, the Pbcn phase relaxed to a structure nearer to the polar phase. It ended 0.27 Å rms from the pure polar phase, with 2 atoms over 0.7 Å from its sites, and 28% of the way to the Pbcn phase."]}, "run_times": ["one phase's search with PET-MAD, and its r²SCAN+rVV10 relaxations in our DFT code, 20 runs (94 atoms): 738 to 4,875 s each on 8 vCPUs (AMD EPYC, Intel Xeon).", "tighter r²SCAN+rVV10 relaxations of the phases in our DFT code, 15 runs (94 atoms): 59 to 260 s each on 8 vCPUs (AMD EPYC, Intel Xeon).", "r²SCAN+rVV10 single points in our DFT code, with a search for lower electronic states and Bader charges (94 atoms): 1,551 s on 8 vCPUs (AMD EPYC).", "the phases, bands and saddle relaxed again in r²SCAN, in our DFT code, with steps from PET-MAD (94 atoms): 3,280 s on 8 vCPUs (AMD EPYC).", "tighter r²SCAN relaxations of the phases in our DFT code (94 atoms): 794 s on 8 vCPUs (Intel Xeon).", "r²SCAN single points in our DFT code, with a search for lower electronic states (94 atoms): 609 s on 8 vCPUs (AMD EPYC).", "the phases, bands and saddle relaxed again in PBEsol, in our DFT code, with steps from PET-MAD (94 atoms): 2,758 s on 8 vCPUs (Intel Xeon).", "tighter PBEsol relaxations of the phases in our DFT code (94 atoms): 191 s on 8 vCPUs (AMD EPYC).", "PBEsol single points in our DFT code, with a search for lower electronic states (94 atoms): 346 s on 8 vCPUs (Intel Xeon).", "the phases, bands and saddle relaxed again in LDA, in our DFT code, with steps from PET-MAD (94 atoms): 5,761 s on 8 vCPUs (Intel Xeon).", "tighter LDA relaxations of the phases in our DFT code (94 atoms): 245 s on 8 vCPUs (AMD EPYC).", "LDA single points in our DFT code, with a search for lower electronic states (94 atoms): 176 s on 8 vCPUs (Intel Xeon).", "HSE06 single points in our DFT code, with a search for lower electronic states (94 atoms): 5,243 s on 16 vCPUs (Intel Xeon).", "r²SCAN+rVV10 single points in our DFT code, with a search for lower electronic states, 2 runs (94 atoms): 347 to 442 s each on 8 vCPUs (AMD EPYC, Intel Xeon)."]}